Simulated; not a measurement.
{"formula": "MgP2O6", "space_group": "C2/c", "property": "lattice thermal conductivity", "of": {"temperature_K": 600}, "method": {"name": "the phonons' Boltzmann equation with three-phonon, four-phonon and isotope scattering, and wave-like tunnelling between branches, on forces from r²SCAN", "program": "The DFT code, phono3py 4.13 and FourPhonon 1.3, with our own scripts for the force constants", "known_error": "In our test of r²SCAN near 300 K on 7 crystals with such strongly damped phonons, it was typically a factor of 1.4 from the measured value, and mostly too low."}, "notes": ["The crystal is taken as perfectly ordered, and any mixing of its elements on one kind of site, as in a solid solution, would usually lower the conductivity, and greatly if their masses differ widely.", "The conductivity is a mean over directions, for the perfect lattice as it is at 0 K, whether or not that survives to this temperature.", "The force constants were fitted to the forces in 70 randomly displaced supercells, with Born charges found by perturbation theory with r²SCAN.", "The strongest bonds set the cubic forces' share, which says little of a loosely held atom.", "The carriers' medians are weighted by the heat that each mode carries, and that of the free path needn't be the product of the other two. These medians follow whichever modes still carry the heat, so more scattering can raise them.", "Branches are counted from the lowest at each wavevector.", "The phonons' mesh has 150 wavevectors, and a listed mode's share of the heat is that of all its equivalent wavevectors together. The modes nearest Γ also stand for the longer waves that the mesh misses, so their shares, and those of the lowest frequencies, depend on the mesh. The four-phonon rates are sampled at random, so the lifetime and share of a mode that is scattered mostly that way can be far off.", "Tunnelling between branches is in the conductivity, and is left out of the shares of the heat and of the medians.", "The grains' walls are taken to scatter every phonon. The values by axis within one grain have the bulk crystal's tunnelling.", "An element's sites are numbered in the order in which the structure lists them.", "Wavevectors q are in the reciprocal axes of the conventional cell.", "The remaining notes are on the crystal's structure and ground state.", "The gap in r²SCAN is typically 20 to 30% too narrow, by our tests."], "caution": "Some of these results are doubtful; see the notes after them.", "structure": {"cell": {"a": 11.749, "b": 8.261, "c": 9.982, "beta": 119.04}, "sites": [["Mg", "4c", 0.25, 0.25, 0], ["Mg", "4e", 0, 0.5526, 0.25], ["P", "8f", 0.0088, 0.2383, 0.4768], ["P", "8f", 0.1972, 0.0096, 0.6967], ["O", "8f", 0.0289, 0.3809, 0.4033], ["O", "8f", 0.0493, 0.2588, 0.9185], ["O", "8f", 0.0759, 0.1072, 0.1517], ["O", "8f", 0.1444, 0.146, 0.5665], ["O", "8f", 0.2016, 0.4191, 0.8246], ["O", "8f", 0.2333, 0.0795, 0.8474]], "relaxed_in": "r²SCAN", "starting_structure": "a calculated one from the Materials Project"}, "values": {"conductivity_W_per_m_K": 1.5, "conductivity_by_axis_W_per_m_K": {"a": 1.4, "b": 1.6, "c": 1.4}, "principal_conductivities_W_per_m_K": [1.3, 1.6, 1.6], "isotopically_pure_conductivity_W_per_m_K": 1.5, "conductivity_in_100_nm_grains_W_per_m_K": 1.4, "conductivity_by_axis_within_one_100_nm_grain_W_per_m_K": {"a": 1.4, "b": 1.5, "c": 1.3}, "frequency_below_which_heat_is_carried_in_100_nm_grains_cm-1": {"50%": 89, "90%": 526}, "percent_of_heat_by_the_lowest_three_branches_in_100_nm_grains": 50, "lattice_thermal_diffusivity_mm2_per_s": 0.51, "isochoric_heat_capacity_MJ_per_m3_K": 2.97, "heat_carriers": {"median_free_path_nm": 2.9, "median_speed_km_per_s": 2.7, "median_lifetime_ps": 1.2, "percent_of_heat_capacity_that_carries_half_the_heat": 1.0}, "frequency_below_which_heat_is_carried_cm-1": {"50%": 75, "90%": 512}, "percent_of_heat_by_frequency_cm-1": {"0 to 200": 74, "200 to 400": 14, "400 to 600": 5, "600 to 800": 1, "800 to 1000": 0, "1000 to 1200": 4, "over 1200": 2}, "percent_of_heat_by_branch": {"1": 21, "2": 24, "3": 9, "4": 0, "5": 1, "6": 1, "7 to 108": 43}, "modes_that_carry_the_most_heat": [{"branch": 3, "at": "q = (0, 0, 1/5)", "equivalent_wavevectors": 2, "frequency_cm-1": 47, "speed_km_per_s": 5.6, "lifetime_ps": 4.9, "percent_of_heat": 4.3}, {"branch": 2, "at": "q = (1/3, 0, −1/5)", "equivalent_wavevectors": 2, "frequency_cm-1": 40, "speed_km_per_s": 3.7, "lifetime_ps": 7.9, "percent_of_heat": 4.1}, {"branch": 1, "at": "q = (0, 0, 1/5)", "equivalent_wavevectors": 2, "frequency_cm-1": 30, "speed_km_per_s": 3.9, "lifetime_ps": 7.8, "percent_of_heat": 3.4}, {"branch": 1, "at": "q = (0, 1/5, 0)", "equivalent_wavevectors": 2, "frequency_cm-1": 33, "speed_km_per_s": 4.0, "lifetime_ps": 6.4, "percent_of_heat": 3.2}, {"branch": 1, "at": "q = (1/3, 1/5, −1/5)", "equivalent_wavevectors": 4, "frequency_cm-1": 46, "speed_km_per_s": 3.5, "lifetime_ps": 4.4, "percent_of_heat": 3.1}, {"branch": 2, "at": "q = (0, 0, 1/5)", "equivalent_wavevectors": 2, "frequency_cm-1": 37, "speed_km_per_s": 4.6, "lifetime_ps": 4.1, "percent_of_heat": 2.5}, {"branch": 2, "at": "q = (0, 1/5, 0)", "equivalent_wavevectors": 2, "frequency_cm-1": 39, "speed_km_per_s": 4.5, "lifetime_ps": 3.8, "percent_of_heat": 2.4}, {"branch": 2, "at": "q = (1/3, 1/5, 0)", "equivalent_wavevectors": 4, "frequency_cm-1": 52, "speed_km_per_s": 3.7, "lifetime_ps": 3.0, "percent_of_heat": 2.3}], "heat_capacity_weighted_anharmonic_linewidth_percent_of_frequency": 5.9, "that_linewidth_without_four_phonon_scattering_percent": 3.0, "cubic_forces_at_classical_thermal_displacements_percent_of_harmonic": 18, "four_phonon_percent_of_heat_carrying_phonons_scattering": 33, "tunnelling_percent_of_conductivity": 51}, "ground_state": {"method": "r²SCAN", "program": "dft", "energy_above_hull_meV_per_atom": 0, "magnetic_order": "none"}, "notes_on_the_results": {"notes": ["The direction of the lowest principal value lies 28° from c.", "The conductivity would be 49% higher without four-phonon scattering, and unchanged in the relaxation-time approximation.", "Our own correction for the longest sound waves, which phono3py's mesh samples poorly, gives 7% of the conductivity.", "Tunnelling isn't calculated again for the mean values without four-phonon scattering, with one isotope of each element and in grains, but is held at 0.78 W/(m K).", "By the fitted force constants, the lowest optical mode at Γ is 81 cm⁻¹, with 91% of its kinetic energy on O (32% on O3 and 31% on O4); and the lowest mode of the waves that double the cell, at the zone-boundary point q = (1, 0, 0), is 60 cm⁻¹, with 89% of its kinetic energy on O (36% on O3 and 25% on O4).", "At 600 K its phonons are strongly damped. Heat then also shifts their frequencies, which is left out, and can change the value by a third or more.", "A separate calculation of its harmonic spectrum, by frozen waves, found no imaginary mode at its own wavevectors."]}, "run_times": {"this_property": ["Drawing of randomly displaced supercells: 5 s on 4 vCPUs (AMD EPYC).", "r²SCAN single point, 74 runs: from 6 s (144 atoms, 1 k-point) to 46 s (180 atoms, 4 k-points) on 16 vCPUs (AMD EPYC), summing to 26 min.", "r²SCAN DFPT permittivity and Born charges with their ground state (36 atoms, 30 k-points, further k-points of its own for the field's response): 28 s on 16 vCPUs (AMD EPYC).", "phono3py and FourPhonon, phonon Boltzmann transport with three-phonon scattering and randomly sampled four-phonon processes, after a fit of force constants to given forces (36 atoms, 150 three-phonon q-points): 12 min on 16 vCPUs (AMD EPYC).", "Together these used 10 vCPU-hours."]}}